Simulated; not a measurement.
{"formula": "Tb2O2S", "space_group": "P-3m1", "property": "Seebeck coefficient against doping and temperature", "of": {"carriers": "holes"}, "method": {"name": "Boltzmann equation at a constant relaxation time, on HSE06's bands without spin–orbit coupling, as our own script fitted them to its levels and r²SCAN's", "program": "Our DFT code and BoltzTraP2 26.3.1", "known_error": "In our only tests with gaps over 1 eV in r²SCAN, on three oxides and TiCoSb, whose gaps reach 2.2 eV, it fell short of all 14 measured coefficients, typically by a third. Those tests were with spin–orbit coupling."}, "notes": ["BoltzTraP2 interpolated the bands from 170 k-points that symmetry leaves distinct, and misses further points near the edges by about 1 meV.", "Each mass is that of one parabolic band with as many holes and the same conductivity or Seebeck coefficient.", "The values without an axis are for grains of all orientations side by side.", "While one sign of carrier conducts, the coefficient depends on how the relaxation time changes with energy, and not on its length. The second set of values has scattering in proportion to the density of states, which in doped crystals missed measurements by more, nearly always falling short, and sometimes had the wrong sign.", "The highest power factor is sought among the dopings of 10¹⁷ to 10²¹ per cm³ that give the coefficient the carriers' own sign, and leave the Fermi level within 0.5 eV of the gap.", "Doping only moves the Fermi level in the static crystal's bands, which is crude at 10²¹ per cm³. Phonon drag and polarons are left out, and whether the crystal can be so doped or so heated isn't calculated.", "The remaining notes are on the crystal's structure and ground state.", "Tb is calculated as trivalent, with its 4f electrons held in the core, so their moment and levels are left out. Its PAW file is pslibrary's, regenerated with an added f projector that was set by agreement with VASP.", "Tb's filled 4f level can really lie above the anions' bands, and narrow the gap greatly.", "The gap in r²SCAN is usually too narrow, unless a real 4f level lies inside it."], "caution": "Some of these results are doubtful; see the notes after them.", "values": {"net_doping_per_cm3": [1e+18, 1e+19, 1e+20, 1e+21], "seebeck_coefficient_microvolt_per_K": {"300 K": [613, 415, 221, 61], "600 K": [688, 490, 293, 108], "900 K": [728, 530, 332, 141]}, "seebeck_coefficient_with_scattering_by_density_of_states_microvolt_per_K": {"300 K": [570, 373, 184, 49], "600 K": [654, 456, 261, 89], "900 K": [699, 500, 304, 117]}, "seebeck_coefficient_by_axis_microvolt_per_K": {"a": {"300 K": [614, 417, 223, 62], "600 K": [690, 491, 294, 108], "900 K": [729, 531, 333, 141]}, "c": {"300 K": [590, 392, 197, 43], "600 K": [661, 463, 266, 95], "900 K": [713, 515, 318, 143]}}, "conductivity_over_relaxation_time_1e18_per_ohm_m_s": {"300 K": [0.028, 0.28, 2.8, 26], "600 K": [0.027, 0.27, 2.6, 24], "900 K": [0.025, 0.25, 2.5, 23]}, "conductivity_over_relaxation_time_by_axis_1e18_per_ohm_m_s": {"a": {"300 K": [0.039, 0.39, 3.9, 37], "600 K": [0.038, 0.38, 3.7, 35], "900 K": [0.035, 0.35, 3.5, 32]}, "c": {"300 K": [0.006, 0.059, 0.57, 3.4], "600 K": [0.0046, 0.046, 0.44, 3.3], "900 K": [0.0038, 0.038, 0.37, 3.1]}}, "fermi_level_below_the_valence_band_top_eV": {"300 K": [-0.12, -0.06, 0.01, 0.14], "600 K": [-0.29, -0.17, -0.05, 0.13], "900 K": [-0.49, -0.31, -0.12, 0.11]}, "conductivity_mass_in_electron_masses": {"300 K": [1.0, 1.0, 1.0, 1.1], "600 K": [1.1, 1.1, 1.1, 1.2], "900 K": [1.1, 1.1, 1.1, 1.2]}, "seebeck_mass_in_electron_masses": {"300 K": [2.5, 2.5, 2.5, 2.1], "600 K": [2.3, 2.3, 2.2, 2.0], "900 K": [2.1, 2.1, 2.0, 1.9]}, "highest_power_factor_over_relaxation_time_1e10_W_per_m_K2_s": {"300 K": 16, "600 K": 33, "900 K": 47}, "doping_at_that_power_factor_per_cm3": {"300 K": 3e+20, "600 K": 5e+20, "900 K": 7e+20}, "seebeck_coefficient_at_that_power_factor_microvolt_per_K": {"300 K": 150, "600 K": 166, "900 K": 171}, "gap_of_these_bands_eV": 4.06}, "structure": {"cell": {"a": 3.812, "c": 6.618}, "sites": [["Tb", "2d", "1/3", "2/3", 0.2827], ["O", "2d", "1/3", "2/3", 0.6289], ["S", "1a", 0, 0, 0]], "relaxed_in": "r²SCAN", "starting_structure": "a calculated one from the Materials Project"}, "ground_state": {"method": "r²SCAN", "program": "our DFT code", "energy_above_hull_meV_per_atom": 0, "magnetic_order_without_4f_moments": "none"}, "notes_on_the_results": {"notes": ["The bands are r²SCAN's, corrected by a fit to HSE06's own levels at 60 k-points. Near the edges the fit misses a point that is left out of it by about 1 meV, on average.", "The bands have a gap of 4.06 eV, against a gap of 3.34 eV in r²SCAN. The 4f electrons of Tb are held in the core. That leaves out their moments, which would scatter the carriers, and their levels, which may lie in the gap and trap them.", "Within 0.3 eV of their top, the valence bands have maxima at A (one valley, shared by 2 bands). Valleys with a barrier of under 15 meV between them count as one.", "These bands leave out spin–orbit coupling, which our DFT code can't give with the PAW files that we made to hold 4f in the core. It would change the coefficient wherever it splits or moves a band's edge, and may well split the holes', which several bands share. In VASP's r²SCAN, the bands have a gap of 3.30 eV with it, and a gap of 3.36 eV without."]}, "run_times": {"this_property": ["Our DFT code, r²SCAN single point with band energies, 5 runs (5 atoms, 144 k-points): from 6 s (bands at 12 k-points) to 10 s (bands at 100 k-points) on 4 vCPUs (Intel Xeon), summing to 40 s.", "Gaussian-process model of a hybrid's correction to the bands, 3 runs: 1 s each on 4 vCPUs (AMD EPYC), summing to 3 s.", "Our DFT code, HSE06 single point with band energies, 2 runs (5 atoms, 75 k-points, light settings): 67 s (bands at 20 k-points) and 80 s (bands at 28 k-points) on 16 vCPUs (Intel Xeon).", "BoltzTraP2, band interpolation and Boltzmann transport (5 atoms, 4 bands, 170 irreducible k-points): 5 s on 4 vCPUs (AMD EPYC).", "BoltzTraP2, band interpolation and search for valleys (5 atoms, 4 bands, 170 irreducible k-points): 3 s on 4 vCPUs (AMD EPYC).", "Together these used 43 vCPU-minutes."]}}